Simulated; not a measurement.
{"formula": "Gd2SnAt2", "space_group": "P-3m1", "property": "one free layer's structure and bands, and the energy to peel it off the crystal", "method": {"name": "r²SCAN+rVV10, with HSE06 for the gap that is marked so", "program": "dft", "known_error": "Layers with moments or a Hubbard U are all but untested against measurement, and in our tests of r²SCAN+rVV10 on others its exfoliation energies lay within the wide scatter of measurements for three crystals and 35% under the one measurement for a fourth, the gaps of 11 monolayers were on average a fifth narrower than tunnelling spectra give on a substrate (which itself narrows them), and the ionisation energies of three dichalcogenides were within 0.15 eV of the usual values on a substrate, so that with the narrow gaps their affinities came out 0.4 to 0.6 eV too large, while wide-gap BN's ionisation energy was 1.5 eV too small. Those tests were all without HSE06."}, "notes": ["The gap is called direct or indirect in the zone of the layer's magnetic cell.", "The layer's other figures leave out spin–orbit coupling.", "The free layer keeps the order of spins that it has within the crystal, and no other was tried.", "The layer was relaxed with about 14 Å of vacuum between its images, keeping its symmetry, and wasn't tested for distortions or unstable vibrations. Its cell is converged to about 0.3% by its stress, with any steps made between relaxations in fixed cells.", "The space group and the ground state are the bulk crystal's, as are the sizes of the errors in the later notes, though their warnings about the method hold for the layer too.", "The remaining notes are on the crystal's structure and ground state.", "Nearly all the compounds of At from which the hull is built are copies of like elements' compounds, so a missing competing phase is likelier than usual.", "Spin–orbit coupling, left out unless a result names it, is strong in At. In our r²SCAN tests it raised four astatides' formation energies by 0.2 eV per At atom, lowered KAtF₄'s by as much, and narrowed the astatides' gaps by up to 0.9 eV.", "With spin–orbit coupling a gap in r²SCAN+rVV10 is usually too narrow, so it needn't be nearer the real one than the gap without.", "r²SCAN+rVV10 can choose the wrong magnetic order, or give one to a crystal that really has none."], "caution": "Some of these results are doubtful; see the notes after them.", "values": {"exfoliation_energy_meV_per_Å2": 14.1, "exfoliation_energy_meV_per_atom": 48, "exfoliation_energy_from_a_better_stacking_meV_per_Å2": 14.5, "layer_band_gap_eV": 0.27, "layer_gap_is_direct": true, "layer_valence_top_at": "Γ", "layer_conduction_bottom_at": "Γ", "layer_band_gap_hse06_eV": 0.36, "layer_band_gap_with_spin_orbit_eV": 0.07, "layer_ionisation_energy_eV": 4.26, "layer_electron_affinity_eV": 3.98, "layer_magnetic_order": "antiferromagnetic", "layer_thickness_between_outermost_nuclei_Å": 7.49, "layer_strain_when_freed_percent": 0.0, "layer_spacing_in_the_crystal_Å": 10.98, "shortest_contact_between_layers_Å": 4.32}, "structure": {"free_layer": {"layer_group_in_its_standard_setting": "p-3m1", "cell": {"a": 4.433, "b": 7.692, "gamma": 90.0}, "columns": ["element", "x", "y", "height_Å", "moment_within_its_sphere_μB"], "atoms": [["Gd", 0.0, 0.667, -1.695, -7.1], ["Gd", 0.5, 0.167, -1.695, 7.1], ["Gd", 0.0, 0.333, 1.695, 7.1], ["Gd", 0.5, 0.833, 1.695, -7.1], ["Sn", 0.0, 0.0, 0.0, 0.0], ["Sn", 0.5, 0.5, 0.0, 0.0], ["At", 0.0, 0.334, -3.747, -0.01], ["At", 0.5, 0.834, -3.747, 0.01], ["At", 0.0, 0.666, 3.747, 0.01], ["At", 0.5, 0.166, 3.747, -0.01]], "relaxed_in": "r²SCAN+rVV10"}, "bulk_crystal": {"cell": {"a": 4.437, "c": 10.978}, "sites": [["Gd", "2d", "1/3", "2/3", 0.1544], ["Sn", "1a", 0, 0, 0], ["At", "2d", "1/3", "2/3", 0.6587]], "relaxed_in": "r²SCAN+rVV10", "starting_structure": "a guess, made by putting other elements into another crystal's structure, with its cell estimated from like compounds, by learned potentials and a fit to DFT's volumes"}}, "ground_state": {"method": "r²SCAN+rVV10", "program": "dft", "energy_above_hull_meV_per_atom": 0, "magnetic_order": "antiferromagnetic"}, "notes_on_the_results": {"notes": ["By an estimate from runs of rigid layers, the crystal would gain 0.4 meV/Å² by sliding its layers to another stacking.", "Where the edges lie is less sure than the gap, since other valleys may come close.", "In HSE06, by the DFT code, at the same positions and without spin–orbit coupling, the layer's gap is 0.36 eV. The crystal's gap in HSE06 is 0.26 eV.", "In the DFT code's r²SCAN+rVV10, the layer's gap is 0.07 eV with spin–orbit coupling and 0.27 eV without. The gaps alone don't show whether it has inverted the bands. The run with the coupling was started with the spins along the layer's normal.", "The cell given is the layer's magnetic one, with 2 times the area of its chemical cell.", "Another pattern of opposed spins may be lower in the crystal.", "The shortest contact between the crystal's layers is At–At, which may be partly a chemical bond, unlike those in the van der Waals crystals of our tests.", "The remaining notes are on the crystal's structure and ground state.", "In r²SCAN+rVV10, a gap as narrow as this crystal's is often half the real one, or less."]}, "run_times": {"this_property": ["r²SCAN+rVV10 single point, 7 runs (10 atoms, spin-polarised): from 26 s to 1.7 min (both of those: 112 k-points) on 16 vCPUs, summing to 6.6 min.", "r²SCAN+rVV10 relaxation in a fixed cell (10 atoms, 28 k-points, spin-polarised, cell with vacuum, 2 steps): 32 s on 16 vCPUs (AMD EPYC).", "r²SCAN+rVV10 single point with band energies, 11 runs (10 atoms, spin-polarised): from 24 s (28 k-points, bands at 32 k-points, cell with vacuum) to 1.8 min (28 k-points, bands at 66 k-points, cell with vacuum) on 16 vCPUs, summing to 10 min.", "HSE06 single point with band energies, 5 runs (10 atoms, 15 k-points, spin-polarised, cell with vacuum): from 2.0 min (bands at 4 k-points) to 5.2 min (bands at 10 k-points) on 32 vCPUs (Intel Xeon), summing to 16 min.", "HSE06 single point with band energies, 4 runs (10 atoms, 30 k-points, spin-polarised): from 90 s (bands at 4 k-points) to 4.8 min (bands at 9 k-points) on 16 vCPUs (Intel Xeon), summing to 12 min.", "PBEsol+U single point, 4 runs (10 atoms, spin-polarised): from 15 s to 35 s (both of those: 8 k-points) on 4 vCPUs (Intel Xeon), summing to 1.8 min.", "PBEsol+U search for the lowest filling of the orbitals, 2 runs (10 atoms, spin-polarised, light settings): 74 s (8 k-points) and 2.2 min (6 k-points, cell with vacuum) on 4 vCPUs (Intel Xeon).", "r²SCAN+rVV10+SOC single point with band energies, 2 runs (10 atoms, 18 k-points): 12 min (bands at 13 k-points) and 42 min (with a search for the band edges over many further k-points) on 16 vCPUs.", "Together these used 31 vCPU-hours."]}}